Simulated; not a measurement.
{"formula": "Sr2Ga3Al", "space_group": "Fmmm", "property": "relaxed structure and formation energy", "method": {"name": "r²SCAN", "program": "dft", "known_error": "On alloys and other crystals with few anions or none in our tests, it missed measured formation enthalpies by 0.05 eV per atom and volumes by 1.5% on average. Its competing phases and elements may have used any of our builds. Put on one zero, their energies agreed within 0.13 meV per atom in nine of ten, but about one magnetic run in fifty ended in another state."}, "notes": ["A learned potential took the relaxation's first steps, and DFT finished it. No distortion of lower symmetry was looked for, except any that an order of spins or orbitals brings, so the crystal may be unstable against one.", "The hull is built from a list of measured and predicted phases of these elements, in the same method. Most of those were relaxed by a learned potential and then loosely by DFT, which in a few left the potential's cell as it was.", "The states at the Fermi level are averaged over about 0.1 eV.", "A label such as Sr1 counts that element's sites, in the structure's order.", "The formation energy is relative to fcc Sr (ferromagnetic in r²SCAN, unlike the real metal; the moments lower that metal by about 8 meV per Sr atom), α-Ga and fcc Al."], "values": {"formation_energy_eV_per_atom": -0.527, "energy_above_hull_meV_per_atom": 3, "cohesive_energy_eV_per_atom": 3.14, "band_gap_eV": 0.0, "states_at_fermi_level_per_eV_per_atom": 0.42, "unenhanced_sommerfeld_coefficient_mJ_per_K2_per_mol_of_atoms": 0.99, "density_g_per_cm3": 4.34, "volume_Å3_per_atom": 26.26, "magnetic_order": "none", "dimensions_of_bonding": 3, "is_polar": false, "nearest_neighbours_Å": {"Ga–Ga": 2.49, "Ga–Al": 2.52, "Sr–Ga": 3.44, "Sr–Al": 3.48}, "neighbours": {"Sr1": "4 Al at 3.48 Å and 8 Ga at 3.48 Å", "Sr2": "10 Ga (2 at 3.44, 4 at 3.45 and 4 at 3.50 Å) and 2 Al at 3.49 Å", "Ga1": "2 Ga at 2.50 Å, 1 Al at 2.53 Å and 6 Sr (2 at 3.44 and 4 at 3.48 Å)", "Ga2": "2 Ga at 2.49 and 2.50 Å, 1 Al at 2.52 Å and 6 Sr (2 at 3.45, 2 at 3.48 and 2 at 3.50 Å)", "Al": "3 Ga (2 at 2.52 and 1 at 2.53 Å) and 6 Sr (4 at 3.48 and 2 at 3.49 Å)"}, "lowest_mixture_of_other_formulas": [{"formula": "SrGa2", "space_group": "P6/mmm", "share_of_atoms": 0.5, "formation_energy_eV_per_atom": -0.602, "structure_is_from": "the Materials Project"}, {"formula": "SrGaAl", "space_group": "P-6m2", "share_of_atoms": 0.5, "formation_energy_eV_per_atom": -0.458, "structure_is_from": "the Materials Project"}], "energy_above_that_mixture_meV_per_atom": 3}, "structure": {"cell": {"a": 8.7, "b": 9.624, "c": 15.055}, "sites": [["Sr", "8f", 0.25, 0.25, 0.25], ["Sr", "8h", 0, 0.2467, 0], ["Ga", "8i", 0, 0, 0.1657], ["Ga", "16n", 0.2486, 0, 0.0827], ["Al", "8i", 0, 0, 0.3336]], "relaxed_in": "r²SCAN", "before_relaxation": {"source": "a calculated one from the Alexandria database", "space_group": "Fmmm", "cell": {"a": 8.779, "b": 9.61, "c": 15.181}, "sites": [["Sr", "8f", 0.25, 0.25, 0.25], ["Sr", "8h", 0, 0.2475, 0], ["Ga", "8i", 0, 0, 0.1661], ["Ga", "16n", 0.2493, 0, 0.0829], ["Al", "8i", 0, 0, 0.3335]]}}, "notes_on_the_results": {"notes": ["Another structure of this formula, one from the Materials Project in space group P-6m2, is level with the crystal, and has nearly the same volume.", "No moments survive from a start with parallel spins."]}, "run_times": {"relaxation_and_ground_state": ["The learned potential PET-MAD, first guess at the structure, which DFT may not use (12 atoms): 9 s on 4 vCPUs (Intel Xeon).", "r²SCAN single point, 2 runs (12 atoms): 14 s (128 k-points, light settings) and 16 s (32 k-points, spin-polarised) on 4 vCPUs (AMD EPYC).", "r²SCAN single point, 2 runs (12 atoms): 9 s (128 k-points, spin-polarised, light settings) and 11 s (288 k-points) on 16 vCPUs (AMD EPYC).", "r²SCAN relaxation (12 atoms, 147 k-points, 5 steps): 12 s on 16 vCPUs (AMD EPYC).", "r²SCAN single point with band energies (12 atoms, 144 k-points, bands at 137 k-points): 18 s on 16 vCPUs (AMD EPYC).", "Together these used 16 vCPU-minutes."]}}